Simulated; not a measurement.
{"formula": "MgMnRh2", "space_group": "P4/mmm", "property": "orbital make-up of the electronic states", "method": {"name": "r²SCAN, with Löwdin's projections of the states", "program": "our DFT code", "known_error": "In our tests on 61 crystals, our DFT code and VASP agreed within 0.05 eV on a centre and 1 point on a share nine times in ten, but another choice of orbitals often changes a share by 10 to 60% of itself, and typically moves a centre by 0.1 eV, or by 0.3 for an early metal's d and 0.7 for a metal's p."}, "notes": ["Our DFT code projects the states on free atoms' orbitals, made orthogonal by Löwdin's method, and our own script averages over energy, so counts and shares are approximate.", "A shell's centre is the mean energy of the middle 80% of its filled states, over all its element's atoms, and its marks are the means around their 10% and 90% points. Its count includes its share of the bonds, so a formally empty shell has one too.", "Energies are from the Fermi level, and states are counted down to −12 eV. A shell may have gaps between its marks, so its centre is a mean and needn't be a level. Weight in a distant band can pull a mark far out, and the centre too.", "Densities of states are of both spins, and are converged to about 5%, except beside narrow peaks and in dips. Those at the Fermi level are averaged over about 0.1 eV, so beside a steep edge they take in its tail.", "The rest of the states lies in shells that aren't named, such as most elements' outer s, or in no orbital, as between the atoms. Most metals' empty p shells aren't projected on, so their neighbours' counts and shares take in part of that weight.", "The remaining notes are on the crystal's structure and ground state.", "r²SCAN can give a metal moments that are too large, or that the real one lacks, and can choose the wrong order."], "structure": {"cell": {"a": 4.311, "c": 3.054}, "sites": [["Mg", "1a", 0, 0, 0], ["Mn", "1c", 0.5, 0.5, 0], ["Rh", "2e", 0, 0.5, 0.5]], "relaxed_in": "r²SCAN", "starting_structure": "a calculated one from the Open Quantum Materials Database"}, "values": {"filled_shells": {"Mn 3d": {"electrons_per_atom": 5.5, "centre_eV": -2.78, "lower_mark_eV": -4.4, "upper_mark_eV": -0.9}, "Rh 4d": {"electrons_per_atom": 8.6, "centre_eV": -2.29, "lower_mark_eV": -4.1, "upper_mark_eV": -0.8}}, "states_at_the_fermi_level_per_eV_per_atom": 0.55, "mean_states_per_eV_per_atom_in_ranges_from_the_fermi_level": {"−1.5 to 0 eV": 1.25, "−0.3 to 0 eV": 0.53, "0 to 0.3 eV": 0.57, "0 to 1.5 eV": 0.34}, "shares_at_the_fermi_level_percent": {"Rh 4d": 64, "Mn 3d": 17, "the rest": 20}, "states_at_the_fermi_level_per_eV_per_atom_of_its_element": {"Mn 3d": 0.36, "Rh 4d": 0.7}}, "ground_state": {"method": "r²SCAN", "program": "our DFT code", "energy_above_hull_meV_per_atom": 0, "magnetic_order": "antiferromagnetic"}, "notes_on_the_results": {"notes": ["Within 1.5 eV of the Fermi level the density of states, per eV and atom and averaged over about 0.1 eV, is highest (2.24) at −1.35 eV. It stays above half of that from −2.08 to −0.68 eV, which reaches beyond those 1.5 eV. Within 1.5 eV of the Fermi level it is lowest (0.19) at +1.05 eV."]}, "run_times": {"this_property": ["Our DFT code, r²SCAN single point with density of states (16 atoms, 200 k-points, 1,500-point k-mesh for the density of states, spin-polarised): 62 s on 16 vCPUs (AMD EPYC)."]}}